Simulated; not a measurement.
{"material": "amorphous Ta₅₁Al₄₉ oxide", "family": "amorphous high-κ oxides", "design": {"base": "Ta", "second": "Al", "second_percent": 49, "third": null, "third_percent": 0, "fourth": null, "fourth_percent": 0, "nitrogen": 0}, "nominal_atomic_percent": {"Al": 16.28, "O": 66.78, "Ta": 16.94}, "method": "One cell of this glass, which learned potentials quenched from the melt and DFT then relaxed. One cell's values scatter about the glass's. Springs kept the hot anions from pairing. So fast a quench leaves more disorder than a real glass has, and the composition may really crystallise or unmix. VASP then calculated the cells in r²SCAN+rVV10 at one k-point, without spin. A cell counts as relaxed if no force is over 0.15 eV/Å. A learned potential proposes how the ions follow a strain or a field, and directions in which it slides are pinned. That can leave one cell's modulus a fifth too high. The moduli are Voigt's averages, an upper bound. Neighbours are counted within 1.32 times the cation's usual distance to its three nearest anions, and their means are over the cations. The mean bond length averages each kind of bond's median. The formation energy is from the elements' crystals and molecules, whose runs had their own cutoff and k-meshes, with no correction. The electrons' responses are plain r²SCAN's. The spectrum is of independent electrons on a finer mesh, with the empty bands raised by HSE06's shift. Tauc's line is fitted where α is 30,000 to 200,000 per cm, and no gap is given where it ends well below the cells' lowest transitions. The index is at 633 nm, from ε∞ in a finite field, with that spectrum's dispersion.", "check_against_measurements": {"summary": "Against measurements on dense films and bulk glasses of oxides and oxynitrides, this method's mean error, and its root-mean-square error in a change, were: density 1% low and 5% (45 cases); Young's modulus 18% low and 21% (29 cases); index 1% high and 3% (34 cases); dielectric constant κ 3% low and 37% (76 cases); Tauc gap 13% low and 23% (31 cases, and 1 with no value). Over amorphous materials of all sorts, they were 1% high and 2% for 50 bond lengths, and 1% high and 13% for 53 coordination numbers. No formation energy or thermal conductivity was compared.", "properties": {"density": {"bar": "met", "least_change_taken_as_resolved": "12%"}, "Young's modulus": {"bar": "missed, with an error in a change of 21% (23% among films), against a bar of 11% and 64% for predicting no change", "least_change_taken_as_resolved": "26%"}, "refractive index": {"bar": "missed, with an error in a change of 4.1% among films, against a bar of 3.5% and 19% for predicting no change", "least_change_taken_as_resolved": "7%"}, "dielectric constant κ": {"bar": "missed, with an error in a change of 37% (45% among films), against a bar of 15% and 90% for predicting no change", "least_change_taken_as_resolved": "57%"}, "Tauc gap": {"bar": "missed, with an error in a change of 23%, against a bar of 9% and 39% for predicting no change", "least_change_taken_as_resolved": "26%"}, "mean bond length": {"bar": "missed, with an error in a change of 2.7% among films, against a bar of 2% and 22% for predicting no change", "least_change_taken_as_resolved": "4%"}, "mean coordination number": {"bar": "missed, with an error in a change of 13% (15% among films), against a bar of 10% and 69% for predicting no change", "least_change_taken_as_resolved": "17%"}}}, "atoms_in_the_cell": {"Al": 17, "O": 68, "Ta": 17}, "density_g_per_cm3": 6.196, "youngs_modulus_gpa": 136.784, "mean_coordination": 5.206, "mean_bond_length_angstrom": 1.897, "formation_energy_ev_per_atom": -3.098, "static_dielectric_constant": 12.753, "refractive_index": 1.95, "tauc_gap_ev": 4.937, "bulk_modulus_gpa": 105.294, "shear_modulus_gpa": 53.286, "electronic_dielectric_constant": 3.681, "hse06_gap_between_levels_at_gamma_ev": 4.963, "failures": [], "structure_from_the_learned_potential": {"cubic_cell_side_angstrom": 10.761, "positions_angstrom": {"Al": [[1.606, 3.891, 2.187], [3.49, 2.853, 6.982], [6.153, 3.251, 1.335], [10.101, 0.783, 7.33], [3.964, 10.472, 3.085], [3.2, 9.644, 7.36], [2.146, 1.123, 8.798], [8.709, 8.867, 7.075], [4.137, 10.183, 0.012], [2.831, 4.509, 5.099], [4.107, 4.722, 0.42], [3.049, 2.059, 0.846], [10.357, 3.003, 9.222], [7.732, 0.928, 0.1], [9.153, 3.381, 1.453], [9.119, 9.357, 9.69], [6.771, 10.427, 4.906]], "O": [[6.992, 3.49, 5.78], [3.852, 6.169, 1.462], [9.187, 1.833, 6.231], [5.891, 3.004, 3.052], [6.744, 7.27, 1.822], [3.818, 5.265, 9.532], [9.27, 10.227, 8.047], [4.978, 9.773, 7.461], [5.049, 6.566, 4.124], [9.021, 5.48, 7.304], [1.789, 1.18, 10.571], [5.397, 9.143, 10.103], [2.451, 3.915, 0.652], [3.284, 4.729, 6.876], [6.486, 8.993, 3.705], [5.937, 7.286, 6.702], [7.675, 9.092, 5.719], [10.621, 8.333, 9.509], [0.604, 10.047, 1.683], [1.883, 10.014, 8.573], [8.26, 8.413, 0.25], [4.273, 3.103, 5.268], [0.303, 4.523, 8.742], [6.346, 0.838, 6.283], [0.245, 1.661, 4.231], [2.789, 9.002, 0.25], [6.809, 10.65, 1.219], [1.612, 2.059, 2.071], [6.014, 4.894, 0.683], [1.409, 6.447, 9.71], [5.053, 2.58, 7.804], [0.373, 1.629, 8.447], [9.641, 1.676, 2.242], [3.895, 8.715, 2.939], [8.773, 2.998, 8.47], [8.936, 6.225, 9.78], [9.04, 9.571, 2.747], [6.922, 0.811, 9.307], [1.949, 2.982, 5.761], [0.505, 0.058, 6.268], [3.479, 8.014, 8.486], [7.632, 8.558, 8.478], [9.672, 3.938, 5.162], [9.364, 0.159, 10.673], [2.352, 8.778, 6.122], [2.699, 4.565, 3.356], [4.611, 2.89, 0.606], [1.551, 7.433, 2.526], [2.545, 6.402, 4.932], [5.238, 0.459, 4.115], [8.537, 5.069, 1.252], [10.747, 6.139, 4.68], [10.099, 7.768, 6.99], [3.988, 0.602, 9.407], [7.639, 2.543, 0.749], [0.226, 8.774, 4.563], [2.594, 0.176, 4.052], [1.301, 6.316, 7.316], [6.238, 6.579, 9.566], [9.607, 7.068, 2.505], [7.88, 6.197, 4.513], [10.69, 4.339, 2.419], [8.445, 3.636, 3.182], [7.709, 1.041, 4.183], [10.292, 2.78, 0.168], [3.889, 0.44, 1.454], [3.005, 0.908, 6.973], [2.53, 2.977, 8.557]], "Ta": [[0.037, 8.531, 2.777], [10.282, 6.418, 8.562], [3.383, 6.922, 3.041], [0.248, 1.02, 1.054], [5.545, 0.844, 8.101], [5.755, 8.07, 8.59], [9.487, 5.437, 3.542], [1.673, 1.102, 5.319], [1.121, 7.418, 5.759], [7.405, 6.267, 0.366], [6.507, 7.373, 4.918], [5.844, 2.294, 4.722], [1.936, 8.324, 9.576], [2.336, 4.928, 8.543], [7.491, 9.077, 1.918], [9.231, 2.181, 4.202], [8.578, 3.76, 6.761]]}}, "structure_relaxed_by_dft": {"cubic_cell_side_angstrom": 10.74, "positions_angstrom": {"Al": [[1.606, 3.891, 2.157], [3.481, 2.863, 6.969], [6.154, 3.247, 1.343], [10.091, 0.777, 7.314], [3.959, 10.443, 3.076], [3.204, 9.612, 7.332], [2.151, 1.116, 8.78], [8.683, 8.847, 7.056], [4.138, 10.155, 0.013], [2.81, 4.507, 5.087], [4.113, 4.71, 0.418], [3.051, 2.044, 0.84], [10.337, 2.999, 9.199], [7.725, 0.939, 0.098], [9.151, 3.379, 1.458], [9.095, 9.342, 9.663], [6.753, 10.404, 4.887]], "O": [[6.958, 3.492, 5.794], [3.834, 6.156, 1.443], [9.187, 1.842, 6.23], [5.888, 2.995, 3.054], [6.705, 7.264, 1.817], [3.852, 5.26, 9.509], [9.256, 10.204, 8.026], [4.975, 9.752, 7.451], [5.029, 6.529, 4.111], [9.001, 5.483, 7.301], [1.791, 1.165, 10.551], [5.386, 9.097, 10.101], [2.442, 3.909, 0.612], [3.267, 4.731, 6.866], [6.449, 8.979, 3.692], [5.914, 7.268, 6.687], [7.654, 9.069, 5.698], [10.606, 8.321, 9.486], [0.597, 10.025, 1.685], [1.893, 9.988, 8.539], [8.245, 8.401, 0.248], [4.245, 3.111, 5.249], [0.312, 4.51, 8.707], [6.334, 0.832, 6.266], [0.261, 1.665, 4.22], [2.785, 8.983, 0.239], [6.785, 10.662, 1.216], [1.625, 2.063, 2.068], [6.005, 4.885, 0.696], [1.407, 6.416, 9.729], [5.048, 2.58, 7.786], [0.376, 1.621, 8.435], [9.624, 1.683, 2.24], [3.888, 8.692, 2.929], [8.743, 3.004, 8.477], [8.938, 6.215, 9.785], [9.003, 9.562, 2.755], [6.922, 0.797, 9.29], [1.926, 2.987, 5.759], [0.514, 0.053, 6.254], [3.497, 7.975, 8.461], [7.619, 8.537, 8.46], [9.65, 3.936, 5.155], [9.351, 0.165, 10.648], [2.374, 8.762, 6.077], [2.694, 4.567, 3.333], [4.608, 2.882, 0.622], [1.533, 7.417, 2.542], [2.532, 6.379, 4.929], [5.217, 0.453, 4.111], [8.532, 5.064, 1.272], [10.722, 6.134, 4.679], [10.077, 7.753, 6.973], [3.984, 0.601, 9.397], [7.639, 2.553, 0.744], [0.191, 8.783, 4.58], [2.588, 0.167, 4.028], [1.318, 6.356, 7.341], [6.252, 6.54, 9.538], [9.567, 7.058, 2.493], [7.861, 6.175, 4.502], [10.673, 4.324, 2.408], [8.417, 3.633, 3.182], [7.695, 1.041, 4.181], [10.287, 2.786, 0.166], [3.886, 0.433, 1.449], [3.017, 0.911, 6.962], [2.536, 2.962, 8.548]], "Ta": [[0.015, 8.522, 2.786], [10.269, 6.409, 8.549], [3.366, 6.895, 3.033], [0.252, 1.021, 1.051], [5.536, 0.843, 8.086], [5.73, 8.025, 8.57], [9.452, 5.421, 3.531], [1.687, 1.099, 5.31], [1.105, 7.418, 5.745], [7.397, 6.259, 0.372], [6.484, 7.355, 4.896], [5.827, 2.287, 4.727], [1.936, 8.293, 9.545], [2.344, 4.924, 8.549], [7.455, 9.072, 1.902], [9.22, 2.174, 4.197], [8.554, 3.757, 6.757]]}}, "run_times": ["melt and quench on the learned potential PET-MAD-S 1.6 (with VASP's single points, to correct its pressure), 5 runs (102 to 103 atoms): 3,236 to 5,761 s each on 4 vCPUs (AMD EPYC, Intel Xeon).", "r²SCAN+rVV10 relaxation in VASP, 6 runs (102 to 103 atoms): 278 to 1,707 s each on 16 vCPUs (AMD EPYC, Intel Xeon).", "r²SCAN response to a field in VASP, 4 runs (102 to 103 atoms): 1,417 to 2,252 s each on 16 vCPUs (AMD EPYC, Intel Xeon).", "r²SCAN response to a field in VASP (again, by damped steps, as the Born charges had missed their sum rule), 2 runs (102 atoms): 1,532 to 3,707 s each on 16 vCPUs (AMD EPYC, Intel Xeon).", "r²SCAN+rVV10 force constants in VASP, 4 runs (102 to 103 atoms): 587 to 762 s each on 16 vCPUs (AMD EPYC, Intel Xeon).", "r²SCAN+rVV10 elastic constants in VASP, 6 runs (102 to 103 atoms): 669 to 1,318 s each on 16 vCPUs (AMD EPYC, Intel Xeon).", "HSE06 levels in VASP, 4 runs (102 to 103 atoms): 152 to 222 s each on 16 vCPUs (AMD EPYC, Intel Xeon).", "r²SCAN optical spectrum in VASP, 4 runs (102 to 103 atoms): 532 to 954 s each on 16 vCPUs (AMD EPYC, Intel Xeon).", "melt and quench on the learned potential PET-MAD-S 1.6 (102 atoms): 5,480 s on 4 vCPUs (Intel Xeon)."]}